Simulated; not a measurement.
{"formula": "YCo2B2", "space_group": "I4/mmm", "property": "vacancy", "of": {"defect": "Y vacancy", "charge": 0}, "method": {"name": "r²SCAN supercell, relaxed in a fixed cell", "program": "dft", "known_error": "In 25 pure metals the vacancy's energy was 0.3 eV from the measured one on average and up to 1.1 eV off; no alloy or metallic compound was checked, and of magnetic compounds only two oxides, whose O vacancies were 0.3 and 0.9 eV too high."}, "notes": ["It is in a supercell of 60 atoms that repeats every 9.4 Å.", "In the compound the chemical potential of Y is at most its element's, and wherever it is lower, the vacancy costs less by as much."], "caution": "The crystal's structure or ground state is in some doubt; see the notes after the results.", "structure": {"cell": {"a": 3.531, "c": 9.425}, "sites": [["Y", "2a", 0, 0, 0], ["Co", "4d", 0, 0.5, 0.25], ["B", "4e", 0, 0, 0.3451]], "relaxed_in": "r²SCAN", "starting_structure": "a calculated one from the Materials Project"}, "values": {"formation_energy_with_its_atom_put_in_its_element_eV": 4.53, "the_same_with_no_atom_moved_eV": 4.82, "element_as": "hcp Y (space group P6_3/mmc, ferromagnetic in r²SCAN, unlike the real metal; the moments lower that metal by about 40 meV per Y atom)", "change_of_net_moment_muB": 0.0}, "ground_state": {"method": "r²SCAN", "program": "dft", "energy_above_hull_meV_per_atom": 0, "magnetic_order": "none"}, "notes_on_the_results": {"notes": ["Relaxing moves the nearest atoms: 10 B by 0.05 Å outwards on average; 8 Co by 0.02 Å outwards.", "A learned potential (PET-OMat) gave DFT its first guess, and found no other low minimum by pushing the atoms around this vacancy.", "The remaining notes are on the crystal's structure and ground state.", "Learned potentials relaxed some other structures of this formula and put them higher, and DFT didn't calculate them, so one may still be lower."]}, "run_times": {"this_property": ["The learned potential PET-OMat, relaxations of a supercell with a vacancy (59 atoms, 1 defect position): 32 s on 16 vCPUs (AMD EPYC).", "r²SCAN relaxation in a fixed cell, 2 runs (3×3×3 k-mesh): 19 s (59 atoms, 5 steps) and 22 s (60 atoms, 4 steps) on 16 vCPUs (AMD EPYC).", "r²SCAN single point, 4 runs (59 atoms): from 12 s (3×3×3 k-mesh) to 58 s (192 k-points) on 16 vCPUs (AMD EPYC), summing to 2.4 min.", "r²SCAN single point, 2 runs (5 atoms): 6 s (324 k-points) and 14 s (2,304 k-points) on 4 vCPUs (AMD EPYC).", "Together these used 58 vCPU-minutes.", "Its runs, timed or not, include those on the perfect crystal, but not any shared ones behind its element's energy."]}}